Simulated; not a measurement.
{"material": "InTaSe2", "space_group": "P-6m2 (187)", "method": "Plane-wave PAW DFT in our DFT code, on a perfect, fully ordered crystal, which may really be disordered, or stable only at another pressure or temperature. The main method, r²SCAN, relaxed it at 0 K within its space group, and searched its primitive cell for a lower electronic or magnetic state. Its Fermi surface is in r²SCAN, PBEsol, LAK (the meta-GGA of Lebeda, Aschebrock and Kümmel), HSE06 and r²SCAN with spin–orbit coupling, all from that structure and any moments, with no further search. Spin–orbit coupling is left out unless it's named. The interpolated bands were cut into sheets at a row of energies, for a thermal mean at 295 K, and Chambers's formula was summed over the electrons' semiclassical orbits on them, without magnetic breakdown. Except in any section on phonons, the scattering isn't calculated. Every state is assumed to have either the same mean free path λ or the same relaxation time, whose size then cancels from the weak-field Hall coefficient.", "definitions": "The Hall tensor R is that of E = (R B) × J, and is negative for electrons. Its mean is a third of its trace. The Hall density is 1/|eR|, from that mean, and counts the carriers only for a single round pocket. ρλ is the resistivity times an equal path, and its mean is that of the mean conductivity. The Hall mobility is the size of the mean R over the mean resistivity, so in an anisotropic metal it mixes directions. It's left out where the anisotropy is extreme, or puts it above the mobility for every choice of axes. The ballistic conductance is per area of the named plane. x lies along a, y in the plane of a and b, and z at right angles to both.", "tests": "Our tests, as shares of a Hall tensor's largest component (or of 0.5e-10 m³/C, if that is more), for assumed scattering: in the main method, finer meshes and sheets moved about 4,000 metals' tensors at 0 K by a median 0.3%, about one in 100 by over 10%, and the worst by 56%. Our own sum over the triangles stands in for the orbits where the usual sheets failed, where ρλ differs over tenfold between directions, or where the tensors at 0 and 295 K lie very far apart. In PBEsol, VASP with BoltzTraP2 repeated 131 cells of up to 8 atoms within a median 2.5% for equal paths and 5% for equal times, though a tenth were over about 20% off, and the worst 73%. The finer settings moved the mean transverse magnetoresistance at 100 T nm by a median 0.3% of itself and up to 20%, where it's over 0.001%. HSE06's k-mesh is twice as coarse as the others', and neither it nor the phonons' meshes were tested.", "lab_check": "Our Hall coefficients missed their lab check, which was fixed beforehand for equal paths. In 15 nonmagnetic compounds at room temperature, two of them silicides and none an aluminide, the main method's differed from the measured ones by a median 59%, with one sign wrong, and 5 of 14 elements' signs were wrong too. For equal times the compounds' differed by 57%, with no sign wrong. With the phonons' own scattering they differed by 39%, with no sign wrong, in the 14 that gave a value. Most of the measurements are of films or were read off figures, and three doubtful ones were left out. Other studies of three of our worst misses, which we looked for only afterwards, differ from those used by up to tenfold and lie nearer to ours, so these figures may overstate our errors up to twofold.", "doubts": ["Some of these results are doubtful; see the notes after them."], "with_the_phonons'_scattering": {"method": "The linearised Boltzmann equation was solved at 295 K, at each functional's own 0 K lattice and without spin–orbit coupling, with harmonic phonons and their couplings from density-functional perturbation theory. It leaves out thermal expansion, anharmonicity, defects and all other scattering. The mean free path is ρλ over the resistivity, averaged over three axes.", "doubts": ["Some of these results are doubtful; see the notes after them."], "by_method": {"r²SCAN": {"Hall_coefficient_1e-10_m3_C": {"field along a": 5.88, "field along c": -2.78, "mean": 2.99}, "resistivity_uohm_cm": {"along a": 99.5, "along c": 81.3, "mean": 92.6}, "mean_free_path_nm": 2.71, "Hall_mobility_cm2_V_s": 3.2, "cell_lengths_A": [3.433, 3.433, 9.359]}, "PBEsol": {"Hall_coefficient_1e-10_m3_C": {"field along a": 6.84, "field along c": -0.3, "mean": 4.46}, "resistivity_uohm_cm": {"along a": 66.0, "along c": 56.6, "mean": 62.5}, "mean_free_path_nm": 4.08, "Hall_mobility_cm2_V_s": 7.1, "cell_lengths_A": [3.386, 3.386, 9.262]}}, "no_result": {"RPBE": "Its harmonic phonons have imaginary modes, of up to 3.1i meV, beside which the scattering has no converged value."}, "the_resistivity's_lab_check": "This method missed its lab check. At room temperature the main method differed from the measured phonon-limited resistivities of 10 compounds by a factor of 1.6 on average (7 too low). Studies of one compound can differ by 70%. It differed from 16 less certain values, most of which include defects' resistance, by a factor of 1.9 on average (15 too low).", "notes_on_the_results": {"doubts": ["In r²SCAN and PBEsol the program warned that its phonons hadn't converged with their meshes."]}}, "Hall_coefficient_at_295_K_for_assumed_scattering_1e-10_m3_C": {"r²SCAN": {"equal_mean_free_paths": {"field along a": 7.23, "field along c": 1.03, "mean": 5.16}, "equal_relaxation_times": {"field along a": 3.53, "field along c": -3.15, "mean": 1.31}}, "PBEsol": {"equal_mean_free_paths": {"field along a": 7.63, "field along c": -0.495, "mean": 4.92}, "equal_relaxation_times": {"field along a": 3.59, "field along c": -4.43, "mean": 0.915}}, "LAK": {"equal_mean_free_paths": {"field along a": 6.83, "field along c": 2.46, "mean": 5.38}, "equal_relaxation_times": {"field along a": 3.77, "field along c": -2.1, "mean": 1.82}}, "HSE06": {"equal_mean_free_paths": {"field along a": 7.42, "field along c": 0.44, "mean": 5.09}, "equal_relaxation_times": {"field along a": 3.63, "field along c": -3.99, "mean": 1.09}}, "r²SCAN with spin–orbit coupling": {"equal_mean_free_paths": {"field along a": 6.46, "field along c": 2.04, "mean": 4.99}, "equal_relaxation_times": {"field along a": 3.48, "field along c": -2.38, "mean": 1.52}}}, "its_mean_for_equal_paths": {"sign": "All 5 methods with a value have it positive, though they share that assumption.", "range_across_methods_1e-10_m3_C": 0.46, "as_percent_of_their_mean_size": 9.0}, "from_that_mean": {"r²SCAN": {"sign": "as of holes", "Hall_density_1e22_per_cm3": 1.21, "Hall_density_per_atom": 0.289, "Hall_mobility_for_each_nm_of_path_cm2_V_s": 2.27}, "PBEsol": {"sign": "as of holes", "Hall_density_1e22_per_cm3": 1.27, "Hall_density_per_atom": 0.303, "Hall_mobility_for_each_nm_of_path_cm2_V_s": 2.1}, "LAK": {"sign": "as of holes", "Hall_density_1e22_per_cm3": 1.16, "Hall_density_per_atom": 0.277, "Hall_mobility_for_each_nm_of_path_cm2_V_s": 2.45}, "HSE06": {"sign": "as of holes", "Hall_density_1e22_per_cm3": 1.22, "Hall_density_per_atom": 0.293, "Hall_mobility_for_each_nm_of_path_cm2_V_s": 2.27}, "r²SCAN with spin–orbit coupling": {"sign": "as of holes", "Hall_density_1e22_per_cm3": 1.25, "Hall_density_per_atom": 0.299, "Hall_mobility_for_each_nm_of_path_cm2_V_s": 2.21}}, "by_band_in_r²SCAN_for_equal_paths": {"about": "The bands near the Fermi level, upwards in energy, but for those with next to no part. Two that a screw axis sticks together on a face of the zone count as one.", "bands": [{"percent_of_the_conductivity": 54.5, "part_of_the_mean_Hall_coefficient_1e-10_m3_C": 8.56}, {"percent_of_the_conductivity": 45.5, "part_of_the_mean_Hall_coefficient_1e-10_m3_C": -3.4}]}, "magnetoresistance": {"about": "The rise of the resistivity in a field, in % and to no finer than 0.001, for equal paths. It depends only on the field times the path. A mean is over fields and currents along x, y and z. These values have no lab check.", "transverse_mean": {"r²SCAN": {"100 T nm": 1.1, "1000 T nm": 35.0}, "PBEsol": {"100 T nm": 1.1, "1000 T nm": 35.0}, "LAK": {"100 T nm": 1.1, "1000 T nm": 34.0}, "HSE06": {"100 T nm": 1.1, "1000 T nm": 34.0}, "r²SCAN with spin–orbit coupling": {"100 T nm": 0.98, "1000 T nm": 33.0}}, "longitudinal_mean": {"r²SCAN": {"100 T nm": 0.37, "1000 T nm": 6.8}, "PBEsol": {"100 T nm": 0.39, "1000 T nm": 7.7}, "LAK": {"100 T nm": 0.33, "1000 T nm": 5.9}, "HSE06": {"100 T nm": 0.36, "1000 T nm": 6.8}, "r²SCAN with spin–orbit coupling": {"100 T nm": 0.25, "1000 T nm": 5.6}}, "in_r²SCAN_at_100_T_nm": {"field along x": {"current along x": 0.35, "current along y": 0.74, "current along z": 0.68}, "field along y": {"current along x": 0.75, "current along y": 0.33, "current along z": 0.68}, "field along z": {"current along x": 1.8, "current along y": 1.8, "current along z": 0.41}}}, "Fermi_surface": {"r²SCAN": {"rho_lambda_1e-16_ohm_m2": {"along a": 19.4, "along c": 34.5, "mean": 22.7}, "mean_speed_1e5_m_s": 6.1, "ballistic_conductance_1e15_S_m2": {"(0001)": 0.226, "(10-10)": 0.351, "(11-20)": 0.351, "(10-11)": 0.356}}, "PBEsol": {"rho_lambda_1e-16_ohm_m2": {"along a": 20.5, "along c": 33.0, "mean": 23.4}, "mean_speed_1e5_m_s": 5.71, "ballistic_conductance_1e15_S_m2": {"(0001)": 0.232, "(10-10)": 0.335, "(11-20)": 0.335, "(10-11)": 0.342}}, "LAK": {"rho_lambda_1e-16_ohm_m2": {"along a": 18.4, "along c": 36.1, "mean": 22.0}, "mean_speed_1e5_m_s": 6.4, "ballistic_conductance_1e15_S_m2": {"(0001)": 0.22, "(10-10)": 0.369, "(11-20)": 0.367, "(10-11)": 0.372}}, "HSE06": {"rho_lambda_1e-16_ohm_m2": {"along a": 18.9, "along c": 36.0, "mean": 22.5}, "mean_speed_1e5_m_s": 6.95, "ballistic_conductance_1e15_S_m2": {"(0001)": 0.221, "(10-10)": 0.36, "(11-20)": 0.359, "(10-11)": 0.363}}, "r²SCAN with spin–orbit coupling": {"rho_lambda_1e-16_ohm_m2": {"along a": 19.0, "along c": 35.9, "mean": 22.6}, "mean_speed_1e5_m_s": 6.13, "ballistic_conductance_1e15_S_m2": {"(0001)": 0.218, "(10-10)": 0.356, "(11-20)": 0.356, "(10-11)": 0.361}}}, "at_0_K": {"Hall_coefficient_1e-10_m3_C": {"r²SCAN": {"equal_mean_free_paths": {"field along a": 7.62, "field along c": 0.414, "mean": 5.22}, "equal_relaxation_times": {"field along a": 3.71, "field along c": -3.25, "mean": 1.39}}}, "largest_change_of_a_component_with_finer_meshes_and_sheets_in_r²SCAN": {"equal_mean_free_paths": {"1e-10_m3_C": 0.009, "percent_of_the_largest_component": 0.1}, "equal_relaxation_times": {"1e-10_m3_C": 0.003, "percent_of_the_largest_component": 0.1}}}, "copper_calculated_likewise": {"Hall_coefficient_at_295_K_1e-10_m3_C": {"with_the_phonons'_scattering": {"r²SCAN": -0.399, "PBEsol": -0.389, "RPBE": -0.477}, "equal_mean_free_paths": {"r²SCAN": -0.357, "PBEsol": -0.358, "LAK": -0.35, "HSE06": -0.375}, "equal_relaxation_times": {"r²SCAN": -0.452, "PBEsol": -0.453, "LAK": -0.444, "HSE06": -0.472}}, "transverse_magnetoresistance_at_100_T_nm_percent": {"r²SCAN": 0.027, "PBEsol": 0.027, "LAK": 0.027, "HSE06": 0.028}}, "structure_in_r²SCAN": {"conventional_cell": {"lengths_A": [3.4332, 3.4332, 9.3594], "angles_deg": [90.0, 90.0, 120.0]}, "primitive_vectors_A": [[3.4332, 0.0, 0.0], [-1.7166, 2.9733, 0.0], [0.0, 0.0, 9.3594]], "fractional_sites": [["In", 0.0, 0.0, 0.0], ["Ta", 0.3333, 0.6667, 0.5], ["Se", 0.0, 0.0, 0.3225], ["Se", 0.0, 0.0, 0.6775]]}, "notes_on_the_results": {"doubts": ["Its lattice has imaginary harmonic phonons at 295 K in RPBE, of up to 3.1i meV. Whether the real crystal keeps this structure wasn't calculated. In RPBE the program warned that its phonons hadn't converged with their meshes.", "For a field along at least one axis, the Hall coefficient's sign depends on the scattering."]}, "run_times": ["r²SCAN relaxation of the crystal, with a search for lower electronic states, in our DFT code (4 atoms): 60 s on 32 vCPUs (AMD EPYC).", "r²SCAN Fermi sheets at 295 K, with their orbits in a magnetic field, in our DFT code (4 atoms): 97 s on 16 vCPUs (AMD EPYC).", "r²SCAN Fermi sheets at 0 K, with their orbits in a magnetic field, in our DFT code, 2 runs (4 atoms): 31 to 51 s each on 16 vCPUs (Intel Xeon).", "PBEsol Fermi sheets at 295 K, with their orbits in a magnetic field, in our DFT code (4 atoms): 66 s on 16 vCPUs (AMD EPYC).", "LAK Fermi sheets at 295 K, with their orbits in a magnetic field, in our DFT code (4 atoms): 85 s on 16 vCPUs (AMD EPYC).", "HSE06 Fermi sheets at 295 K, with their orbits in a magnetic field, in our DFT code (4 atoms): 203 s on 16 vCPUs (AMD EPYC 9755).", "r²SCAN with spin–orbit coupling Fermi sheets at 295 K, with their orbits in a magnetic field, in our DFT code (4 atoms): 168 s on 16 vCPUs (Intel Xeon).", "r²SCAN phonons and their Hall coefficient, in our DFT code (4 atoms): 893 s on 32 vCPUs (Intel Xeon).", "PBEsol relaxation of the crystal, with a search for lower electronic states, in our DFT code (4 atoms): 34 s on 32 vCPUs (Intel Xeon).", "PBEsol phonons and their Hall coefficient, in our DFT code (4 atoms): 264 s on 32 vCPUs (AMD EPYC).", "RPBE relaxation of the crystal, with a search for lower electronic states, in our DFT code (4 atoms): 58 s on 32 vCPUs (Intel Xeon).", "RPBE phonons and their Hall coefficient, in our DFT code (4 atoms): 419 s on 32 vCPUs (AMD EPYC)."]}